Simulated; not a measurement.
{"formula": "BaInPbH", "space_group": "P3m1", "property": "relaxed structure and formation energy", "method": {"name": "r²SCAN+rVV10", "program": "our DFT code"}, "notes": ["A learned potential took the relaxation's first steps, and DFT finished it. No distortion of lower symmetry was looked for, except any that an order of spins or orbitals brings, so the crystal may be unstable against one.", "The hull is built from a list of measured and predicted phases of these elements, in the same method. Most of those were relaxed by a learned potential and then loosely by DFT, which in a few left the potential's cell as it was.", "Without spin–orbit coupling, which lowers free atoms of Tl, Pb, Bi and Po, the cohesive energy is too high.", "The formation energy leaves out zero-point energy, which matters with so much hydrogen.", "The formation energy is relative to bcc Ba, fcc In, fcc Pb and H₂ molecules.", "Our list of phases has no other structure of this formula, so none was compared.", "Without spin–orbit coupling, the gap in r²SCAN+rVV10 of a compound of Pb, Bi or Po can be far wider than the real one, as it is in PbTe and Bi₂Te₃.", "With spin–orbit coupling a gap in r²SCAN+rVV10 is usually too narrow, so it needn't be nearer the real one than the gap without."], "caution": "Some of these results are doubtful; see the notes after them.", "structure": {"cell": {"a": 4.833, "c": 5.346}, "sites": [["Ba", "1a", 0, 0, 0], ["In", "1b", "1/3", "2/3", 0.4244], ["Pb", "1c", "2/3", "1/3", 0.5799], ["H", "1b", "1/3", "2/3", 0.0646]], "relaxed_in": "r²SCAN+rVV10", "before_relaxation": {"source": "a calculated one from the Alexandria database", "space_group": "P3m1", "cell": {"a": 4.894, "c": 5.414}, "sites": [["Ba", "1a", 0, 0, 0], ["In", "1b", "1/3", "2/3", 0.4182], ["Pb", "1c", "2/3", "1/3", 0.5763], ["H", "1b", "1/3", "2/3", 0.0571]]}}, "values": {"formation_energy_eV_per_atom": -0.552, "energy_above_hull_meV_per_atom": 4, "cohesive_energy_eV_per_atom": 3.13, "band_gap_eV": 0.11, "gap_is_direct": true, "least_direct_gap_eV": 0.11, "density_g_per_cm3": 7.07, "volume_Å3_per_atom": 27.04, "magnetic_order": "none", "formation_energy_with_spin_orbit_eV_per_atom": -0.563, "band_gap_with_spin_orbit_eV": 0.0, "states_at_fermi_level_with_spin_orbit_per_eV_per_atom": 0.004, "dimensions_of_bonding": 3, "is_polar": true, "nearest_neighbours_Å": {"In–H": 1.92, "Ba–H": 2.81, "In–Pb": 2.91}, "neighbours": {"Ba": "3 H at 2.81 Å, 3 Pb at 3.58 Å and 3 In at 3.60 Å [BaH₃ trigonal plane; 3 more Pb at 4.17 Å]", "In": "1 H at 1.92 Å, 3 Pb at 2.91 Å and 3 Ba at 3.60 Å", "Pb": "3 In at 2.91 Å and 3 Ba at 3.58 Å [3 more Ba at 4.17 Å]", "H": "1 In at 1.92 Å and 3 Ba at 2.81 Å"}, "lowest_mixture_of_other_formulas": [{"formula": "BaIn2H2", "space_group": "P-3m1", "share_of_atoms": 0.625, "formation_energy_eV_per_atom": -0.504, "structure_is_by_analogy": true}, {"formula": "BaPb2", "space_group": "P-3m1", "share_of_atoms": 0.375, "formation_energy_eV_per_atom": -0.642, "structure_is_by_analogy": true}], "energy_above_that_mixture_meV_per_atom": 4}, "notes_on_the_results": {"notes": ["The values with spin–orbit coupling rest on a further run, with no atom moved. All the others leave it out. In our tests on six compounds, our DFT code and VASP differed by 0.01 eV per atom on average in the coupling's effect on the formation energy. The states at the Fermi level that it has with the coupling are averaged over about 0.1 eV, and the mesh of k-points doesn't resolve so few. The states vary steeply with energy near the Fermi level, so their average can be far from the density at that level itself.", "With a gap as narrow as this crystal's, r²SCAN+rVV10 can put the wrong valley lowest, as it does in Ge.", "Through its 3 H, Ba shares corners with 6 Ba (Ba–H–Ba 119°). That count leaves out In and Pb.", "No moments survive from a start with parallel spins.", "The band gap is direct, at A.", "With spin–orbit coupling it has no gap, as the valence and conduction bands touch."], "on_the_method": {"known_error": "On compounds with a large volume per atom in our tests, it missed measured formation enthalpies by 0.06 eV per atom and volumes by 1.7% on average. Its competing phases and elements may have used any of our builds. Put on one zero, their energies agreed within 0.13 meV per atom in nine of ten, but about one magnetic run in fifty ended in another state."}}, "run_times": {"relaxation_and_ground_state": ["The learned potential PET-MAD, first guess at the structure, which DFT may not use (4 atoms): 11 s on 4 vCPUs (Intel Xeon).", "Our DFT code, r²SCAN+rVV10 single point, 5 runs (4 atoms): from 4 s (5×5×5 k-mesh, light settings) to 8 s (448 k-points) on 4 vCPUs (AMD EPYC), summing to 31 s.", "Our DFT code, r²SCAN+rVV10 relaxation (4 atoms, 180 k-points, 7 steps): 13 s on 4 vCPUs (AMD EPYC).", "Our DFT code, r²SCAN+rVV10 single point with band energies, 3 runs (4 atoms, 288 k-points): from 6 s (bands at 3 k-points) to 13 s (bands at 132 k-points) on 4 vCPUs (AMD EPYC), summing to 25 s.", "Our DFT code, r²SCAN+rVV10+SOC single point with band energies (4 atoms, 5×5×5 k-mesh, bands at 9 k-points): 9 s on 4 vCPUs (AMD EPYC).", "Our DFT code, r²SCAN+rVV10+SOC single point with band energies (4 atoms, 5×5×5 k-mesh, with a search for the band edges over many further k-points): 22 s on 16 vCPUs (Intel Xeon).", "Our DFT code, r²SCAN+rVV10+SOC single point with density of states (4 atoms, 1,617 k-points): 49 s on 16 vCPUs (Intel Xeon).", "Together these used 25 vCPU-minutes."]}}